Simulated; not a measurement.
{"formula": "La2ZnAl7", "space_group": "P-4m2", "property": "electric field gradients and quadrupole couplings", "method": {"name": "r²SCAN", "program": "dft", "known_error": "In our tests on 74 crystals, 83 quadrupole couplings of various elements lay typically 10% from the measured ones, and within 25% four times in five, though small ones can be far off."}, "notes": ["The gradients are for atoms at rest. Vzz is the tensor's principal value of largest size. A coupling is the size of eQVzz/h, for the isotope's tabulated quadrupole moment Q (Stone, IAEA, INDC(NDS)-0833, 2021). A site's number counts its element's sites in the structure's order."], "caution": "Some of these results are doubtful; see the notes after them.", "values": {"sites": {"La": {"Vzz_1e21_V_per_m2": 4.46, "asymmetry": 0.2, "isotope": "139La", "quadrupole_coupling_size_MHz": 22.2, "highest_NQR_line_MHz": 4.74}, "Zn": {"Vzz_1e21_V_per_m2": -3.48, "asymmetry": 0.0, "isotope": "67Zn", "quadrupole_coupling_size_MHz": 10.3, "highest_NQR_line_MHz": 3.08}, "Al1": {"Vzz_1e21_V_per_m2": -1.86, "asymmetry": 0.0, "Vzz_axis": "along c", "isotope": "27Al", "quadrupole_coupling_size_MHz": 6.61, "highest_NQR_line_MHz": 1.98}, "Al2": {"Vzz_1e21_V_per_m2": -1.73, "asymmetry": 0.0, "Vzz_axis": "along c", "isotope": "27Al", "quadrupole_coupling_size_MHz": 6.15, "highest_NQR_line_MHz": 1.84}, "Al3": {"Vzz_1e21_V_per_m2": -1.75, "asymmetry": 0.0, "Vzz_axis": "along c", "isotope": "27Al", "quadrupole_coupling_size_MHz": 6.19, "highest_NQR_line_MHz": 1.86}, "Al4": {"Vzz_1e21_V_per_m2": 0.06, "asymmetry": 0.28, "Vzz_axis": "at right angles to c", "isotope": "27Al", "quadrupole_coupling_size_MHz": 0.208, "highest_NQR_line_MHz": 0.061}, "Al5": {"Vzz_1e21_V_per_m2": -0.34, "asymmetry": 0.49, "Vzz_axis": "at right angles to c", "isotope": "27Al", "quadrupole_coupling_size_MHz": 1.22, "highest_NQR_line_MHz": 0.352}}}, "structure": {"cell": {"a": 4.359, "c": 11.023}, "sites": [["La", "2g", 0, 0.5, 0.2485], ["Zn", "1a", 0, 0, 0], ["Al", "1b", 0.5, 0.5, 0], ["Al", "1c", 0.5, 0.5, 0.5], ["Al", "1d", 0, 0, 0.5], ["Al", "2g", 0, 0.5, 0.6372], ["Al", "2g", 0, 0.5, 0.8691]], "relaxed_in": "r²SCAN", "starting_structure": "a calculated one from the Alexandria database"}, "ground_state": {"method": "r²SCAN", "program": "dft", "energy_above_hull_meV_per_atom": 27, "magnetic_order": "none"}, "notes_on_the_results": {"notes": ["At Al4, a coarser mesh of k-points changes the gradient by 24%.", "At Al5, a coarser mesh of k-points changes the gradient by 7%.", "By Löwdin's projections, Al1's p orbital along the axis of Vzz holds 0.82 electrons, and the two across it 0.78 each on average; Al2's p orbital along the axis of Vzz holds 0.80 electrons, and the two across it 0.67 each on average; Al3's p orbital along the axis of Vzz holds 0.80 electrons, and the two across it 0.66 each on average. These counts move charge from anions to cations, so they compare only between sites with like neighbours, and to about 0.03 electron. In our tests an imbalance of under 0.2 electron followed the gradient poorly.", "At La and Zn, a coarser mesh of k-points may change the gradient by up to a quarter, or by 0.04 × 10²¹ V/m² where it is small.", "The remaining notes are on the crystal's structure and ground state.", "Another structure of this formula, one built by analogy with a form of La₂CuAl₇, in space group P4mm, lies 23 meV per atom below the crystal."]}, "run_times": {"this_property": ["r²SCAN single point with electric field gradients, 2 runs (10 atoms): 11 s (968 k-points) and 18 s (1,960 k-points) on 16 vCPUs (AMD EPYC).", "r²SCAN single point (10 atoms, 384 k-points): 20 s on 4 vCPUs (AMD EPYC).", "Together these used 9.1 vCPU-minutes."]}}